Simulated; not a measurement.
{"formula": "FeGa2S4", "space_group": "I-4", "property": "orbital make-up of the electronic states", "method": {"name": "r²SCAN, with Löwdin's projections of the states", "program": "our DFT code", "known_error": "In our tests on 61 crystals, our DFT code and VASP agreed within 0.05 eV on a centre and 1 point on a share nine times in ten, but another choice of orbitals often changes a share by 10 to 60% of itself, and typically moves a centre by 0.1 eV, or by 0.3 for an early metal's d and 0.7 for a metal's p."}, "notes": ["Our DFT code projects the states on free atoms' orbitals, made orthogonal by Löwdin's method, and our own script averages over energy, so counts and shares are approximate.", "A shell's centre is the mean energy of the middle 80% of its filled states, over all its element's atoms, and its marks are the means around their 10% and 90% points. Its count includes its share of the bonds, so a formally empty shell has one too.", "Energies are from the valence-band top, and states are counted down to −12 eV, or −17 for Ga 4s, Ga 4p and S 3p. A shell may have gaps between its marks, so its centre is a mean and needn't be a level. Weight in a distant band can pull a mark far out, and the centre too.", "The shares of the highest filled and the lowest empty state are means over any states that are degenerate with them. Those within 0.3 eV can differ, since a flatter band nearby can outweigh that state.", "The rest of the states lies in shells that aren't named, such as most elements' outer s, or in no orbital, as between the atoms. Most metals' empty p shells aren't projected on, so their neighbours' counts and shares take in part of that weight.", "The remaining notes are on the crystal's structure and ground state.", "r²SCAN can choose the wrong magnetic order, or give one to a crystal that really has none."], "caution": "The crystal's structure or ground state is in some doubt; see the notes after the results.", "values": {"filled_shells": {"Fe 3d": {"electrons_per_atom": 6.3, "centre_eV": -3.17, "lower_mark_eV": -5.0, "upper_mark_eV": -0.5}, "Ga 4s": {"electrons_per_atom": 1.0, "centre_eV": -8.59, "lower_mark_eV": -14.4, "upper_mark_eV": -5.1}, "Ga 4p": {"electrons_per_atom": 1.7, "centre_eV": null, "lower_mark_eV": null, "upper_mark_eV": -2.8}, "S 3p": {"electrons_per_atom": 4.7, "centre_eV": -3.58, "lower_mark_eV": -6.4, "upper_mark_eV": -1.6}}, "shares_within_0.3_eV_of_the_valence_band_top_percent": {"Fe 3d": 83, "S 3p": 8, "Ga 4p": 3, "Ga 4s": 2, "the rest": 3}, "shares_within_0.3_eV_of_the_conduction_band_bottom_percent": {"Fe 3d": 83, "S 3p": 6, "Ga 4s": 3, "Ga 4p": 3, "the rest": 5}, "shares_of_the_highest_filled_state_percent": {"Fe 3d": 86, "S 3p": 8, "Ga 4p": 3, "Ga 4s": 1, "the rest": 2}, "shares_of_the_lowest_empty_state_percent": {"Fe 3d": 83, "Ga 4s": 5, "S 3p": 4, "Ga 4p": 3, "the rest": 6}}, "structure": {"cell": {"a": 5.389, "c": 10.209}, "sites": [["Fe", "2a", 0, 0, 0], ["Ga", "2b", 0, 0, 0.5], ["Ga", "2c", 0, 0.5, 0.25], ["S", "8g", 0.252, 0.2553, 0.8716]], "relaxed_in": "r²SCAN", "starting_structure": "a calculated one from the Alexandria database"}, "ground_state": {"method": "r²SCAN", "program": "our DFT code", "energy_above_hull_meV_per_atom": 9, "magnetic_order": "antiferromagnetic"}, "notes_on_the_results": {"notes": ["Part of Ga 4p lies far down, among the s bands, which pull its lower mark down to −13.8 eV, and can pull its centre too, which comes out at −7.12 eV, so neither is given as a value.", "The remaining notes are on the crystal's structure and ground state.", "The crystal lies 9 meV per atom above another structure of this formula, one from our own calculations in space group P-42m.", "Without a U, the gap in r²SCAN of a compound with moments on an open d shell can be several times too narrow."]}, "run_times": {"this_property": ["Our DFT code, r²SCAN single point with density of states (14 atoms, 100 k-points, 648-point k-mesh for the density of states, spin-polarised): 72 s on 16 vCPUs (AMD EPYC)."]}}